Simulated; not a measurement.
{"formula": "Ca2Ag2IrO6", "space_group": "C2/m", "property": "orbital make-up of the electronic states", "method": {"name": "r²SCAN, with Löwdin's projections of the states", "program": "our DFT code", "known_error": "In our tests on 61 crystals, our DFT code and VASP agreed within 0.05 eV on a centre and 1 point on a share nine times in ten, but another choice of orbitals often changes a share by 10 to 60% of itself, and typically moves a centre by 0.1 eV, or by 0.3 for an early metal's d and 0.7 for a metal's p."}, "notes": ["Our DFT code projects the states on free atoms' orbitals, made orthogonal by Löwdin's method, and our own script averages over energy, so counts and shares are approximate.", "A shell's centre is the mean energy of the middle 80% of its filled states, over all its element's atoms, and its marks are the means around their 10% and 90% points. Its count includes its share of the bonds, so a formally empty shell has one too.", "What a shell has below the lowest energy that is counted, as in the 2s bands of N, O and F, is left out, so its count can be short.", "Energies are from the valence-band top, and states are counted down to −12 eV. A shell may have gaps between its marks, so its centre is a mean and needn't be a level. Weight in a distant band can pull a mark far out, and the centre too.", "The shares of the highest filled and the lowest empty state are means over any states that are degenerate with them. Those within 0.3 eV can differ, since a flatter band nearby can outweigh that state.", "The rest of the states lies in shells that aren't named, such as most elements' outer s, or in no orbital, as between the atoms. Most metals' empty p shells aren't projected on, so their neighbours' counts and shares take in part of that weight.", "The empty d shell of Ca is projected on for the shares, and not for the counts.", "The d shell of Ca is wide enough to take in part of the neighbours' states, so its weight in the filled states can be too high.", "These states are calculated without spin–orbit coupling, which would split Ir 5d.", "The remaining notes are on the crystal's structure and ground state.", "The magnetic orders were compared without spin–orbit coupling, which is strong on Ir, and can change which is lowest.", "r²SCAN can choose the wrong magnetic order, or give one to a crystal that really has none."], "caution": "The crystal's structure or ground state is in some doubt; see the notes after the results.", "values": {"filled_shells": {"Ag 4d": {"electrons_per_atom": 9.7, "centre_eV": -2.68, "lower_mark_eV": -4.3, "upper_mark_eV": -1.2}, "Ir 5d": {"electrons_per_atom": 6.1, "centre_eV": -5.13, "lower_mark_eV": -6.8, "upper_mark_eV": -0.7}, "O 2p": {"electrons_per_atom": 5.0, "centre_eV": -3.16, "lower_mark_eV": -6.1, "upper_mark_eV": -1.0}}, "shares_within_0.3_eV_of_the_valence_band_top_percent": {"O 2p": 38, "Ag 4d": 36, "Ir 5d": 13, "Ca 3d": 2, "the rest": 12}, "shares_within_0.3_eV_of_the_conduction_band_bottom_percent": {"Ir 5d": 49, "O 2p": 40, "Ag 4d": 3, "Ca 3d": 2, "the rest": 7}, "shares_of_the_highest_filled_state_percent": {"O 2p": 41, "Ag 4d": 33, "Ir 5d": 15, "Ca 3d": 2, "the rest": 9}, "shares_of_the_lowest_empty_state_percent": {"Ir 5d": 51, "O 2p": 34, "Ca 3d": 3, "Ag 4d": 2, "the rest": 10}}, "structure": {"cell": {"a": 5.746, "b": 10.022, "c": 6.212, "beta": 95.69}, "sites": [["Ag", "4g", 0, 0.1476, 0], ["Ca", "4h", 0, 0.3352, 0.5], ["Ir", "2c", 0, 0, 0.5], ["O", "4i", 0.2952, 0, 0.6652], ["O", "8j", 0.121, 0.1441, 0.3259]], "relaxed_in": "r²SCAN", "starting_structure": "a calculated one from the Alexandria database"}, "ground_state": {"method": "r²SCAN", "program": "our DFT code", "energy_above_hull_meV_per_atom": 70, "magnetic_order": "antiferromagnetic"}, "notes_on_the_results": {"notes": ["The remaining notes are on the crystal's structure and ground state.", "Without a U, the gap in r²SCAN of a compound with moments on an open d shell can be several times too narrow."]}, "run_times": {"this_property": ["Our DFT code, r²SCAN single point with density of states, 2 runs (22 atoms, 96 k-points, 539-point k-mesh for the density of states, spin-polarised): 1.8 to 2.2 min each on 16 vCPUs (AMD EPYC).", "Of these, the runs added for the analysis of the shells (methods run: r²SCAN) used 29 vCPU-minutes.", "Of these, the runs added for the analysis of the band edges (methods run: r²SCAN) used 35 vCPU-minutes.", "A calculation may also rest on runs that weren't added for it."]}}